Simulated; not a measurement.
{"formula": "Sr3WO6", "space_group": "P2_1/c", "property": "large polarons", "method": {"name": "r²SCAN, by Fröhlich's model and Feynman's solution of it, from the band masses, the Born charges and the vibrations at Γ", "program": "dft", "known_error": "In our tests on six simple semiconductors and halides, the electrons' coupling lay within 20% of the value that follows from measurements in five (listed by Devreese, arXiv:cond-mat/0004497) and was half of it in CuCl (whose measured phonon we took from memory), and holes, edges of d or f bands and compounds of Pb, Bi or Po weren't tested."}, "notes": ["Spin–orbit coupling is left out. Where an edge is made of the levels of W, other than s levels, it can change that carrier's mass severalfold, and the other values change with the mass.", "Masses are in electron masses, at the polar phonons' energy from each band edge, and α is the Fröhlich coupling. The model leaves out short-range forces, which can trap a carrier whatever its α.", "Here k is in the reciprocal vectors of the cell that is given.", "The remaining notes are on the crystal's structure and ground state.", "In a wide-gap oxide of Ti, V, Nb, Ta, Mo or W, the gap in r²SCAN is typically 0 to 15% below the measured edge of absorption, by our tests."], "caution": "Some of these results are doubtful; see the notes after them.", "structure": {"cell": {"a": 5.821, "b": 6.07, "c": 10.18, "beta": 124.89}, "sites": [["Sr", "2a", 0, 0, 0], ["Sr", "4e", 0.2314, 0.0519, 0.7454], ["W", "2d", 0.5, 0, 0.5], ["O", "4e", 0.1858, 0.1731, 0.4552], ["O", "4e", 0.2697, 0.7371, 0.4355], ["O", "4e", 0.385, 0.0467, 0.2828]], "relaxed_in": "r²SCAN", "starting_structure": "a calculated one from the Materials Project"}, "values": {"electron_frohlich_coupling": 3.25, "electron_polaron_binding_meV": 214, "electron_polaron_mass_m_e": 2.1, "hole_frohlich_coupling": null, "hole_polaron_binding_meV": null, "hole_polaron_mass_m_e": null, "mean_longitudinal_polar_phonon_meV": 63}, "ground_state": {"method": "r²SCAN", "program": "dft", "energy_above_hull_meV_per_atom": 6, "magnetic_order": "none"}, "notes_on_the_results": {"notes": ["ε∞ is 3.91 and ε₀ is 20.5, and 1/ε∞ − 1/ε₀, as a mean over directions, is 0.206. The longitudinal polar modes that screen most lie between 25 and 87 meV. One mean stands for them only roughly.", "Electrons, at Γ: the conductivity mass is 1.0, and α uses ⟨√m⟩² = 1.1. Summed over the polar modes, α is 3.25, and with a mean phonon of 63 meV the length √(ħ/2mω) is 7.6 Å. The polaron is bound by 214 meV, and its mass is 2.1. Another valley at the zone-boundary point k = (0.5, 0.5, −0.5), 0.10 eV further from the gap, is left out.", "Holes, at the zone-boundary point k = (0, 0.5, 0.5): the conductivity mass is 4.9, and α uses ⟨√m⟩² = 5.4, over 2 bands. Summed over the polar modes, α is 7.27, and with a mean phonon of 63 meV the length √(ħ/2mω) is 3.4 Å. The polaron is bound by 537 meV, and its mass is 120. The bands' mixing, which is left out, would make the polaron heavier. By direction and band, the masses run from about 2.0 to 22 or more, so one mass stands for them only roughly. The polaron's binding and mass are unsure, since so strongly coupled a carrier may well trap itself and hop, which a large polaron's model doesn't describe. None of these numbers for the holes counts as a value, since in r²SCAN another valley at a point near k = (0.5, 0, −1), or a flat stretch of the band, lies within 0.05 eV of their edge, and the model leaves that out.", "The remaining notes are on the crystal's structure and ground state.", "The crystal lies 6 meV per atom above another structure of this formula, one from the Materials Project in space group P1."]}, "run_times": {"this_property": ["r²SCAN DFPT Γ-point phonons, permittivity and Born charges with their ground state (20 atoms, 36 k-points, further k-points of its own for the field's response): 51 s on 16 vCPUs (AMD EPYC).", "r²SCAN single point with band energies, 2 runs (20 atoms, 36 k-points, bands at 105 k-points): 16 to 22 s each on 16 vCPUs (AMD EPYC).", "r²SCAN single point with band energies, 6 runs (20 atoms, 36 k-points): from 14 s (bands at 10 k-points) to 19 s (bands at 15 k-points) on 4 vCPUs (AMD EPYC), summing to 97 s.", "Together these used 30 vCPU-minutes."]}}